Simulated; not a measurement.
{"formula": "Ba3MnGe2O8", "space_group": "P-3m1", "property": "infrared spectrum", "method": {"name": "r²SCAN+U (U = 1.7 eV on Mn), from the harmonic vibrations at Γ and the Born charges, with those charges from Berry phases, and with the electronic permittivity in HSE06", "program": "dft", "known_error": "In our tests of r²SCAN on 200 measured infrared and Raman lines of 41 crystals, half of the frequencies were within 1.6% and nine in ten within 7%, soft ones worst, but no intensity was compared with a measurement; none of those tests was on a magnet."}, "notes": ["By symmetry, the optical modes are 5A1g + 6Eg, seen in Raman spectra alone; 6A2u + 7Eu, seen in infrared spectra alone; and A1u + A2g, seen in neither.", "Only a few kinds of bond are examined in naming a mode's motion, so it may also stretch others.", "The magnetic order has less symmetry than the atoms, and the modes are averaged over its domains, so any splitting that it causes is left out.", "The lines are at their harmonic, transverse frequencies, and a negative one is imaginary. Stability away from Γ wasn't calculated. Intensities are areas, averaged over directions and for a mole of the formula as it's written. A relative one has the largest as 100, and is null where symmetry forbids the line. Brackets give the direction of the field that is absorbed. Only the main shares of the kinetic energy are given.", "The remaining notes are on the crystal's structure and ground state.", "In our tests on oxides of divalent Mn or Ni, the gap in r²SCAN with a U was mostly too narrow, by up to 1.8 eV.", "r²SCAN+U can choose the wrong magnetic order, or give one to a crystal that really has none."], "caution": "Some of these results are doubtful; see the notes after them.", "values": {"infrared_active_lines": 13, "strongest_line_cm-1": null, "as_calculated_for_the_unstable_structure": {"strongest_line_cm-1": 679, "its_intensity_km_per_mol": 2346, "total_intensity_km_per_mol": 8722, "highest_polar_longitudinal_frequency_cm-1": 877, "lines": [{"frequency_cm-1": -48, "symmetry": "Eu (⊥ c)", "relative_intensity": 17, "raman_active": false, "kinetic_energy": "O 55%, Ba 42%"}, {"frequency_cm-1": 86, "symmetry": "Eg", "relative_intensity": null, "raman_active": true, "kinetic_energy": "Ba 62%, O 22%, Ge 16%"}, {"frequency_cm-1": 100, "symmetry": "A2u (∥ c)", "relative_intensity": 5, "raman_active": false, "kinetic_energy": "Ba 87%"}, {"frequency_cm-1": 100, "symmetry": "Eu (⊥ c)", "relative_intensity": 8, "raman_active": false, "kinetic_energy": "Ba 65%, O 30%"}, {"frequency_cm-1": 103, "symmetry": "A1g", "relative_intensity": null, "raman_active": true, "kinetic_energy": "Ba 85%"}, {"frequency_cm-1": 124, "symmetry": "A2g", "relative_intensity": null, "raman_active": false, "kinetic_energy": "O 100%", "motion": "turns GeO₄ groups"}, {"frequency_cm-1": 125, "symmetry": "Eg", "relative_intensity": null, "raman_active": true, "kinetic_energy": "O 64%, Ba 30%"}, {"frequency_cm-1": 132, "symmetry": "Eu (⊥ c)", "relative_intensity": 21, "raman_active": false, "kinetic_energy": "O 42%, Ba 33%, Ge 18%"}, {"frequency_cm-1": 145, "symmetry": "Eg", "relative_intensity": null, "raman_active": true, "kinetic_energy": "O 62%, Ge 31%", "motion": "shifts GeO₄ groups"}, {"frequency_cm-1": 152, "symmetry": "A1u", "relative_intensity": null, "raman_active": false, "kinetic_energy": "O 100%", "motion": "turns GeO₄ groups"}, {"frequency_cm-1": 155, "symmetry": "A2u (∥ c)", "relative_intensity": 15, "raman_active": false, "kinetic_energy": "Ba 43%, Mn 24%, O 22%"}, {"frequency_cm-1": 195, "symmetry": "Eu (⊥ c)", "relative_intensity": 36, "raman_active": false, "kinetic_energy": "Mn 75%, O 22%"}, {"frequency_cm-1": 213, "symmetry": "A1g", "relative_intensity": null, "raman_active": true, "kinetic_energy": "Ge 50%, O 38%", "motion": "shifts GeO₄ groups"}, {"frequency_cm-1": 230, "symmetry": "A2u (∥ c)", "relative_intensity": 23, "raman_active": false, "kinetic_energy": "Mn 64%", "motion": "stretches Mn–O"}, {"frequency_cm-1": 280, "symmetry": "Eu (⊥ c)", "relative_intensity": 0, "raman_active": false, "kinetic_energy": "O 89%", "motion": "bends GeO₄ groups"}, {"frequency_cm-1": 295, "symmetry": "Eg", "relative_intensity": null, "raman_active": true, "kinetic_energy": "O 96%", "motion": "bends GeO₄ groups"}, {"frequency_cm-1": 328, "symmetry": "Eu (⊥ c)", "relative_intensity": 50, "raman_active": false, "kinetic_energy": "O 61%, Ge 36%", "motion": "bends GeO₄ groups"}, {"frequency_cm-1": 340, "symmetry": "A2u (∥ c)", "relative_intensity": 28, "raman_active": false, "kinetic_energy": "O 62%, Ge 37%", "motion": "bends GeO₄ groups"}, {"frequency_cm-1": 348, "symmetry": "Eg", "relative_intensity": null, "raman_active": true, "kinetic_energy": "O 73%, Ge 26%", "motion": "bends GeO₄ groups"}, {"frequency_cm-1": 406, "symmetry": "A1g", "relative_intensity": null, "raman_active": true, "kinetic_energy": "O 78%, Ge 19%", "motion": "bends GeO₄ groups"}, {"frequency_cm-1": 662, "symmetry": "Eg", "relative_intensity": null, "raman_active": true, "kinetic_energy": "O 83%, Ge 17%", "motion": "stretches Ge–O antisymmetrically"}, {"frequency_cm-1": 679, "symmetry": "Eu (⊥ c)", "relative_intensity": 100, "raman_active": false, "kinetic_energy": "O 84%, Ge 16%", "motion": "stretches Ge–O antisymmetrically"}, {"frequency_cm-1": 742, "symmetry": "A2u (∥ c)", "relative_intensity": 27, "raman_active": false, "kinetic_energy": "O 92%", "motion": "stretches Ge–O"}, {"frequency_cm-1": 774, "symmetry": "A1g", "relative_intensity": null, "raman_active": true, "kinetic_energy": "O 96%", "motion": "stretches Ge–O"}, {"frequency_cm-1": 800, "symmetry": "A1g", "relative_intensity": null, "raman_active": true, "kinetic_energy": "O 85%", "motion": "stretches Ge–O antisymmetrically"}, {"frequency_cm-1": 818, "symmetry": "A2u (∥ c)", "relative_intensity": 44, "raman_active": false, "kinetic_energy": "O 89%", "motion": "stretches Ge–O"}]}}, "structure": {"cell": {"a": 5.784, "c": 7.429}, "sites": [["Ba", "1a", 0, 0, 0], ["Ba", "2d", "1/3", "2/3", 0.3419], ["Mn", "1b", 0, 0, 0.5], ["Ge", "2d", "1/3", "2/3", 0.779], ["O", "2d", "1/3", "2/3", 0.0103], ["O", "6i", 0.1707, 0.8293, 0.6846]], "relaxed_in": "r²SCAN+U (U = 1.7 eV on Mn)", "starting_structure": "a calculated one from the Alexandria database"}, "ground_state": {"method": "r²SCAN+U", "program": "dft", "energy_above_hull_meV_per_atom": 4, "magnetic_order": "antiferromagnetic"}, "notes_on_the_results": {"notes": ["Those differ slightly, which adds to the error of any difference between the runs, and can by itself fail a check.", "The field's k-mesh was a little too coarse. So HSE06's response is corrected by half of the change that PBEsol+U shows from that mesh to a converged one, since HSE06's electronic permittivity changed by about that share in our tests. Uncorrected, the mean electronic permittivity is 3.46. In our tests HSE06's electronic permittivity was 5% below the measured one in MnO, and 7 to 25% below PBEsol+U's in four oxides.", "No line or strength counts as a value, since the structure is unstable.", "The Born charges, as means over directions and each element's atoms, are 2.74 for Ba, 2.65 for Mn, 3.11 for Ge and −2.14 for O. A line's dipole needn't follow from the mean Born charges, since their principal values run from −3.16 to −1.54 for O.", "An imaginary frequency means that in r²SCAN+U the crystal would distort along that vibration. Moving the atoms along the vibration at 48i cm⁻¹ would lower the space group to Cm or C2, or further, depending on how its components are combined."]}, "run_times": {"this_property": ["r²SCAN+U finite-difference Γ-point phonons with their ground state (28 atoms, 24 k-points, spin-polarised): 15 min on 16 vCPUs (Intel Xeon).", "r²SCAN+U single point with Berry-phase polarisation, 27 runs (28 atoms, 4×4×4 k-mesh, spin-polarised): 17 s to 2.9 min each on 16 vCPUs, summing to 22 min.", "HSE06 single point (28 atoms, 9 k-points, spin-polarised): 47 s on 16 vCPUs (Intel Xeon).", "HSE06 DFPT permittivity and Born charges with their ground state (28 atoms, 9 k-points, spin-polarised): 18 min on 32 vCPUs (Intel Xeon).", "PBEsol+U single point (28 atoms, 24 k-points, spin-polarised): 26 s on 4 vCPUs (AMD EPYC).", "PBEsol+U single point (28 atoms, 108 k-points, spin-polarised): 12 s on 16 vCPUs (AMD EPYC).", "PBEsol+U single point with band energies, 2 runs (28 atoms, 108 k-points, spin-polarised): 21 s (bands at 75 k-points) and 30 s (bands at 20 k-points) on 16 vCPUs.", "PBEsol+U DFPT permittivity and Born charges with their ground state (28 atoms, 9 k-points, spin-polarised): 1.8 min on 16 vCPUs (Intel Xeon).", "PBEsol+U DFPT permittivity and Born charges with their ground state (28 atoms, 24 k-points, further k-points of its own for the field's response, spin-polarised): 81 s on 16 vCPUs (Intel Xeon).", "Together these used 21 vCPU-hours."]}}